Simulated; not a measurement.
{"series": "RuOF* → RuF* + O* on Ru(0001)", "what_changes": "the layer that covers the face", "about": "These values are gathered from the members' own records, and the series may have further members that aren't given here. A pair of members is compared in the methods that have both. The methods disagree on it if two put it in opposite orders, each by more than any stated margin, and it's otherwise too close to tell if one is within that margin. Signs are counted likewise. A percentage is null where the mean size is within the margin. Agreement between methods doesn't show that they're right.", "quantities": [{"quantity": "the top above the reactants, in eV", "methods_and_checks": ["Plane-wave PAW DFT. rev-vdW-DF2 made the structures and vibrations, from starts that learned potentials proposed, and r²SCAN+rVV10, optB88-vdW and RPBE are single points on those structures. optB88-vdW is close kin to rev-vdW-DF2, so their agreement shows little. RPBE has no dispersion, so it binds large fragments too weakly, to the slab and to each other. A star marks what is adsorbed. Energies are electronic, with no zero-point energy unless they say so. PET-MAD ran with D3 dispersion. A covered cell keeps its whole layer, and no barrier to getting through that is counted. Against 15 barriers of small molecules on Ru, Rh, Ir and NiAl, derived from measurements (three are those of functionals that match molecular beams, one of them RPBE), the mean absolute error was 0.41 eV (46% of the mean size) in rev-vdW-DF2, 0.50 (55%) in r²SCAN+rVV10, 0.35 (39%) in optB88-vdW and 0.16 (18%) in RPBE. On average rev-vdW-DF2 put the 7 from the gas 0.56 eV (77%) too low, the 5 splittings on the surface 0.29 eV (31%) too low and the 3 recombinations 0.28 eV (22%) too high. In rev-vdW-DF2, 29 differences between them of over 0.2 eV (0.87 on average) were 58% off, and 86% had the right sign. So rev-vdW-DF2 missed our pass mark (0.2 eV and 25%, with differences under 50% off and 85% right in sign). RPBE met it. Trends between faces are barely tested. No measured case had a halogen, a precursor or a large ligand, or was on Mo or a silicide. That check is of clean faces. Among spectators only two values were checked, water's binding among O on Ru and CO's barrier to burning among O on Rh (with 0.44 of a layer, against the measured 0.5), and the mean absolute error was 0.18 eV (20% of the mean size) in rev-vdW-DF2, 0.33 (37%) in r²SCAN+rVV10, 0.18 (21%) in optB88-vdW and 0.27 (30%) in RPBE. These are too few for a pass."], "members": [{"member": "none", "rev-vdW-DF2": 0.25, "r²SCAN+rVV10": 0.28, "optB88-vdW": 0.26, "RPBE": 0.32}, {"member": "O*, 4 in the cell, or 3.9 a nm²", "rev-vdW-DF2": 0.33, "r²SCAN+rVV10": 0.36, "optB88-vdW": 0.34, "RPBE": 0.32}, {"member": "N*, 6 in the cell, or 5.9 a nm²", "rev-vdW-DF2": 0.14, "r²SCAN+rVV10": 0.28, "optB88-vdW": 0.17, "RPBE": 0.24}], "agreement": {"margin": 0.05, "all methods but RPBE": {"on_each_member's_sign": {"agree": 3, "disagree": 0}, "on_each_pair's_order": {"agree": 2, "disagree": 0, "too_close_to_tell": 1}}, "all methods": {"on_each_member's_sign": {"agree": 3, "disagree": 0}, "on_each_pair's_order": {"agree": 1, "disagree": 0, "too_close_to_tell": 2}}, "r²SCAN+rVV10 against rev-vdW-DF2": {"on_each_member's_sign": {"agree": 3, "disagree": 0}, "on_each_pair's_order": {"agree": 2, "disagree": 0, "too_close_to_tell": 1}, "mean_difference": 0.0667, "mean_absolute_difference_as_percent_of_the_mean_size": 27.8, "mean_absolute_difference_in_changes_between_members_as_percent_of_their_mean_size": 57.9}, "optB88-vdW against rev-vdW-DF2": {"on_each_member's_sign": {"agree": 3, "disagree": 0}, "on_each_pair's_order": {"agree": 3, "disagree": 0}, "mean_difference": 0.0167, "mean_absolute_difference_as_percent_of_the_mean_size": 6.9, "mean_absolute_difference_in_changes_between_members_as_percent_of_their_mean_size": 10.5}, "RPBE against rev-vdW-DF2": {"on_each_member's_sign": {"agree": 3, "disagree": 0}, "on_each_pair's_order": {"agree": 2, "disagree": 0, "too_close_to_tell": 1}, "mean_difference": 0.0533, "mean_absolute_difference_as_percent_of_the_mean_size": 25.0, "mean_absolute_difference_in_changes_between_members_as_percent_of_their_mean_size": 57.9}}}]}